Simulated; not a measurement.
{"formula": "GaAlP2", "space_group": "P-4m2", "property": "point defect", "of": {"defect": "Ga vacancy"}, "method": {"name": "HSE06 supercell at one k-point, with the atoms held where r²SCAN left them after a search in PBEsol, and corrected for its size", "program": "VASP 6.6.1, with our DFT code for the band gap and the permittivities, and pydefect 0.10.1 for the correction", "known_error": "This sort of defect wasn't checked systematically, but donors' levels deeper than 0.1 eV were 0.3 eV from measured ones on average, and anion vacancies' 0.5 eV."}, "notes": ["Charges from +3 to −3 were calculated, in a supercell of 48 atoms whose images lie 10.2 Å apart. There, at one mean-value k-point, away from Γ, VASP relaxed 40 defect structures with PBEsol, and then, with r²SCAN, the best at each charge that the defect held. A relaxation stops, often at its first step in the second functional, once it is predicted to gain under 4 meV more in the first or 8 meV in the second, and that gain is counted. One that runs out of steps may have up to 50 meV left. The size correction (after Kumagai and Oba) uses a static permittivity of 10.4 to 10.5 by axis.", "At a charge of −1 or above, the vacancy's holes can bond the anions around it in many ways. So further starting structures brought those anions together, or moved one towards the empty site. The most promising new structures, if any, were also relaxed in r²SCAN, and count where it finds them clearly lower. A still lower one isn't ruled out.", "The remaining notes are on the crystal's structure and ground state.", "The gap in r²SCAN is typically 20 to 30% too narrow, by our tests."], "caution": "Some of these results are doubtful; see the notes after them.", "values": {"host_band_gap_eV": 2.29, "stable_charges": [3, 1, -2, -3], "further_charges_may_be_stable": true, "transition_levels": [{"charges": "+3/+1", "above_valence_band_eV": 0.58, "below_conduction_band_eV": 1.71}, {"charges": "+1/-2", "above_valence_band_eV": 1.18, "below_conduction_band_eV": 1.11}, {"charges": "-2/-3", "above_valence_band_eV": 1.63, "below_conduction_band_eV": 0.66}]}, "structure": {"cell": {"a": 3.867, "c": 5.464}, "sites": [["Ga", "1a", 0, 0, 0], ["Al", "1c", 0.5, 0.5, 0.5], ["P", "2g", 0, 0.5, 0.2501]], "relaxed_in": "r²SCAN", "starting_structure": "a calculated one from the Materials Project"}, "ground_state": {"method": "r²SCAN", "program": "our DFT code", "energy_above_hull_meV_per_atom": 4, "magnetic_order": "none"}, "notes_on_the_results": {"notes": ["VASP then ran HSE06 on eight of the defect's structures and on the perfect cell, with the atoms held. Those are the states that were stable in r²SCAN or might become so, and the hybrid hasn't tested any other charge. The valence-band top is the perfect cell's highest level, moved by r²SCAN's step from its k-point to the true top, and the gap of 2.3 eV is HSE06's by our DFT code.", "As the Fermi level rises through the gap, the defect's charge goes from +3 to +1, then −2, then −3. (+3/+1) lies 0.58 eV above the valence-band top and 1.71 eV below the conduction-band bottom. It takes more than one electron at once (negative U), and there the charge +2 lies 0.12 eV higher. (+1/−2) lies 1.18 eV above the valence-band top and 1.11 eV below the conduction-band bottom. It takes more than one electron at once (negative U), and there the charge 0 lies 0.49 eV higher and −1 lies 0.00 eV higher. (−2/−3) lies 1.63 eV above the valence-band top and 0.66 eV below the conduction-band bottom.", "Counting from the valence-band top, the study from r²SCAN's energies, in the same gap, has (+3/+1) at 0.54 eV; (+1/−1) at 0.99 eV; (−1/−2) at 1.23 eV; (−2/−3) at 1.71 eV.", "At a charge of −3, its 4 nearest P (at first 2.37 Å away) move about 0.1 Å inwards. At a charge of −2, with one unpaired electron and 65% of the atoms' spin on two P, its 4 nearest P (at first 2.37 Å away) move about 0.1 Å inwards. At a charge of +1, one P atom nearby moves 2.4 Å, into the empty site, and then has 3 P at 2.26 Å. At a charge of +3, one P atom nearby moves 2.3 Å, into the empty site, and then has 3 P at 2.26 Å.", "At a charge of +1 and +3 it has in effect become P on Ga's site beside a vacancy of P. No barrier to that change was calculated, so a plain vacancy may persist, with other levels. Only the nearest neighbours are listed, so longer bonds may be left out.", "Another form of this crystal is 1 meV per atom lower, so this one may be unstable to a distortion that this supercell can't hold."]}, "run_times": {"this_property": ["Our DFT code, r²SCAN single point (4 atoms, 108 k-points): 3 s on 4 vCPUs (AMD EPYC 9R45).", "Our DFT code, HSE06 single point with band energies (4 atoms, 108 k-points, bands at 1 k-point): 12 s on 16 vCPUs (Intel Xeon).", "Our DFT code, r²SCAN single point with band energies (4 atoms, 216 k-points, bands at 4 k-points): 5 s on 4 vCPUs (Intel Xeon 6975P-C).", "Our DFT code, r²SCAN DFPT Γ-point phonons, permittivity and Born charges with their ground state (4 atoms, 245 k-points, 700-point k-mesh for the density and further k-points of its own for the field's response): 22 s on 4 vCPUs (Intel Xeon 6975P-C).", "pydefect, finite-size charge corrections, 53 runs: 1 to 4 s each on 4 vCPUs, summing to 1.9 min.", "Its runs, timed or not, include those on the perfect crystal, and the semilocal search for the defect's structures."]}}